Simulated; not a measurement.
{"formula": "ZrO2", "space_group": "Pca2_1", "property": "point defect", "of": {"defect": "Ni on Zr's site"}, "method": {"name": "HSE06 supercell at one k-point, with the atoms relaxed from where r²SCAN left them after a search in PBEsol, and corrected for its size, with r²SCAN's changes of energy in a larger supercell of 192 atoms", "program": "VASP 6.6.1, with our DFT code for the band gap and the permittivities, and pydefect 0.10.1 for the correction", "known_error": "Twelve levels of V to Ni in five semiconductors, none an oxide or halide, lay 0.2 eV too near the valence band on average and up to 0.75; those tests had no larger supercell and no relaxation in the hybrid. This method failed a later check on 3d metals on a host atom's site, though it would have passed without the cases in Ge. It missed 10 of 29 measured levels, and we allowed at most a fifth. With each missed one put at a band edge, it was off by 22% of the gap on average, and a guess of mid-gap by 22%. That leaves out 16 more, which it hadn't settled or hadn't been run for. Of the 14 in hosts other than Ge it missed 1, and was off by 9%, against that guess's 22%."}, "notes": ["Charges from +2 to −4 were calculated, in a supercell of 96 atoms whose images lie 10.6 Å apart. There, at one mean-value k-point, away from Γ, VASP relaxed 81 defect structures with PBEsol, and then, with r²SCAN, the best at each charge that the defect held. A relaxation stops, often at its first step in the second functional, once it is predicted to gain under 4 meV more in the first or 8 meV in the second, and that gain is counted. One that runs out of steps may have up to 50 meV left. The size correction (after Kumagai and Oba) uses a static permittivity of 22 to 28 by axis.", "Only the nearest neighbours are listed, so longer bonds may be left out.", "The remaining notes are on the crystal's structure and ground state.", "The gap in r²SCAN is typically 20 to 30% too narrow, by our tests."], "caution": "Some of these results are doubtful; see the notes after them.", "structure": {"cell": {"a": 5.287, "b": 5.073, "c": 5.098}, "sites": [["Zr", "4a", 0.0306, 0.2336, 0], ["O", "4a", 0.1342, 0.4323, 0.3582], ["O", "4a", 0.2294, 0.9637, 0.7512]], "relaxed_in": "r²SCAN", "starting_structure": "a calculated one from the Materials Project"}, "values": {"host_band_gap_eV": 5.51, "stable_charges": [2, -1, -2, -3, -4], "transition_levels": [{"charges": "+2/-1", "above_valence_band_eV": 1.12, "below_conduction_band_eV": 4.39}, {"charges": "-1/-2", "above_valence_band_eV": 1.27, "below_conduction_band_eV": 4.24}, {"charges": "-2/-3", "above_valence_band_eV": 5.07, "below_conduction_band_eV": 0.44}, {"charges": "-3/-4", "above_valence_band_eV": 5.43, "below_conduction_band_eV": 0.08}]}, "ground_state": {"method": "r²SCAN", "program": "our DFT code", "energy_above_hull_meV_per_atom": 17, "magnetic_order": "none"}, "notes_on_the_results": {"notes": ["VASP then relaxed the perfect cell and seven of the defect's structures in HSE06, on the same lattice. The perfect cell's atoms moved by up to 0.02 Å, which gained 0.04 eV, and the defect's structures were given the same moves beforehand. The valence-band top is the perfect cell's highest level, moved by r²SCAN's step from its k-point to the true top. The gap of 5.51 eV is HSE06's by our DFT code on r²SCAN's structure, plus the 0.01 eV by which relaxing widened it at the cell's k-point.", "With r²SCAN, VASP also relaxed the states that are stable or nearly so in a larger supercell, of 192 atoms whose images lie 14.4 Å apart, and corrected them likewise. That changed their energies by +0.05 eV at +2, +0.03 eV at +1, +0.01 eV at 0, +0.02 eV at −1, +0.02 eV at −2, +0.04 eV at −3 and +0.10 eV at −4. HSE06 wasn't run in that cell, and its energies at those charges are given the same changes.", "As the Fermi level rises through the gap, the defect's charge goes from +2 to −1, then −2, then −3, then −4. (+2/−1) lies 1.12 eV above the valence-band top and 4.39 eV below the conduction-band bottom. It takes more than one electron at once (negative U), and there the charge +1 lies 0.28 eV higher and 0 lies 0.24 eV higher. (−1/−2) lies 1.27 eV above the valence-band top and 4.24 eV below the conduction-band bottom. (−2/−3) lies 5.07 eV above the valence-band top and 0.44 eV below the conduction-band bottom. (−3/−4) lies 5.43 eV above the valence-band top and 0.08 eV below the conduction-band bottom.", "Counting from the valence-band top, the study from r²SCAN's energies, in HSE06's gap of 5.50 eV on r²SCAN's structure, has (+2/+1) at 1.07 eV; (+1/0) at 1.07 eV; (0/−1) at 1.44 eV; (−1/−2) at 1.85 eV; (−2/−4) at 4.87 eV.", "At a charge of −2, with two unpaired electrons and 89% of the atoms' spin on one Ni, it has 5 O at 2.02 to 2.17 Å, where Zr had 7 O at 2.04 to 2.29 Å (of which 2 O are now 2.54 to 2.79 Å away), and lies 0.3 Å off the site. At a charge of −3, with one unpaired electron and 92% of the atoms' spin on one Ni, it has 3 O at 1.91 to 2.01 Å, where Zr had 7 O at 2.04 to 2.29 Å (of which 4 O are now 2.75 to 3.37 Å away), and lies 1.0 Å off the site. At a charge of −1, with one unpaired electron and 77% of the atoms' spin on one Ni, it has 5 O at 1.92 to 2.02 Å, where Zr had 7 O at 2.04 to 2.29 Å (of which 2 O are now 2.60 to 2.87 Å away), and lies 0.4 Å off the site. At a charge of −4, it has 3 O at 1.86 to 2.18 Å, where Zr had 7 O at 2.04 to 2.29 Å (of which 4 O are now 2.77 to 3.78 Å away), and lies 1.3 Å off the site. At a charge of +2, it has 6 O at 1.80 to 1.97 Å, where Zr had 7 O at 2.04 to 2.29 Å (of which 1 O is now 3.00 Å away), and lies 0.6 Å off the site, and one O atom has moved 1.0 Å towards the defect's site, and two O have formed a bond of 1.44 Å.", "The defect's own relaxation in HSE06 gained 0.05 eV at +2, 0.04 eV at +1, 0.03 eV at 0, 0.01 eV at −1, 0.03 eV at −2, 0.06 eV at −3 and 0.05 eV at −4.", "The following capture's numbers are only for information, and aren't settled, since one of its two states isn't counted as stable. At a charge of +2 the defect can capture an electron from the conduction-band bottom, which frees 4.11 eV. The atoms then move, by 4.4 amu^½ Å in mass-weighted distance, and give 0.46 eV to phonons, so the emission peaks at 3.65 eV. Of that relaxation, 0.29 eV is the correction for the cell's size, mostly for the ions' polarisation beyond it. The motion and its forces are only those within the cell. By the forces that set off that motion, the phonons' mean energy is 156 meV, and so the Huang–Rhys factor is 2.9. That makes the band 0.63 eV wide at half its height in the cold, and 0.63 eV at 300 K. The two states' parabolas cross 7.3 eV up, which is the classical barrier to capture without light. Any error in HSE06's gap passes into these energies. This capture is at the level (+2/+1), 1.40 eV above the valence-band top and 4.11 eV below the conduction-band bottom. That isn't among the levels above, since the state at a charge of +1 misses being stable by 0.28 eV where it comes nearest. In that state, with one unpaired electron and 77% of the atoms' spin on one O, it has 6 O at 1.84 to 1.96 Å, where Zr had 7 O at 2.04 to 2.29 Å (of which 1 O is now 2.99 Å away), and lies 0.4 Å off the site.", "Where Ni has a partly filled d or f shell, its levels are less sure, since its starting structures and spins come from semilocal functionals, and a hybrid too can misplace such a shell. That near the conduction-band bottom, and at so high a charge, (−3/−4) may not lie in the gap at all, given the error of the correction for the cell's size.", "HSE06 often makes so wide a gap too narrow, by a few tenths of an eV or, in the widest, by over 2 eV, so levels may lie further from one edge or both than is given, and one just inside the true gap may be missed.", "The functionals r²SCAN and HSE06 agree that this defect can turn positive (a donor level) or negative (an acceptor level), but not on its charges: in r²SCAN it is stable at a charge of +2, +1, 0, −1, −2 and −4; in HSE06 at +2, −1, −2, −3 and −4. A level counts here however deep it is, and needn't dope the crystal. Further charges may be stable in r²SCAN. The defect has no settled list of charges in DD-RSH-CAM. The one level that can be compared is (−1/−2): r²SCAN and HSE06 put it 34% and 23% of the way up their gaps, and differ by 11% of the gap. Levels that aren't settled in DD-RSH-CAM are left out of this comparison, and the functionals may differ more on those. These results aren't independent: each hybrid starts from r²SCAN's structures and spins and tries no other charge, and r²SCAN takes HSE06's band edges.", "Across a series of dopants on Zr's site in this crystal, r²SCAN, HSE06 and DD-RSH-CAM agree on the trend of the levels that all three give as values. Among 12 dopants, 24 pairs of those levels have the same charges and lie at least 5% of the gap apart in some functional, and all three put 24 of these pairs in the same order. That leaves out any level that one of them doesn't settle, on which they may agree less. On whether a dopant can turn positive, negative, both or neither anywhere in the gap, they agree for 9 of the 10 whose stable charges all three give.", "The remaining notes are on the crystal's structure and ground state.", "The crystal lies 17 meV per atom above another structure of this formula, a measured one (COD 2300296) in space group P2_1/c."]}, "run_times": {"this_property": ["Our DFT code, r²SCAN single point (12 atoms, 72 k-points): 4 s on 4 vCPUs (AMD EPYC).", "Our DFT code, HSE06 single point with band energies (12 atoms, 36 k-points, bands at 8 k-points): 55 s on 16 vCPUs (Intel Xeon).", "Our DFT code, r²SCAN single point with band energies (12 atoms, 128 k-points, bands at 4 k-points): 6 s on 4 vCPUs (AMD EPYC).", "Our DFT code, r²SCAN DFPT Γ-point phonons, permittivity and Born charges with their ground state (12 atoms, 72 k-points, further k-points of its own for the field's response): 13 s on 16 vCPUs (AMD EPYC).", "pydefect, finite-size charge corrections, 81 runs: 2 to 4 s each on 4 vCPUs (AMD EPYC), summing to 3.9 min.", "Its runs, timed or not, include those on the perfect crystal, and the semilocal search for the defect's structures."]}}